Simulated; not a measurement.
{"formula": "CsSeCN", "space_group": "Pnma", "property": "effective masses", "method": {"name": "r²SCAN+rVV10 without spin–orbit coupling or phonons, as the bare bands' conductivity masses, averaged over each edge's carriers at 300 K", "program": "The DFT code and BoltzTraP2 26.3.1", "known_error": "We have no test on bands as narrow as its holes', whose masses depend strongly on the functional, and whose real carriers often hop as small polarons, while in our tests the electrons' masses of 12 semiconductors were 8% off HSE06's."}, "notes": ["A carrier's mass is the harmonic mean over directions.", "The distance to the next band is the least at one k-point, among the states within 0.1 eV of the edge.", "Values are capped at 50 mₑ. A heavier mass is only rough, and the interpolation's noise can make it far too light.", "Coordinates of k are in the reciprocal axes of the conventional cell.", "The remaining notes are on the crystal's structure and ground state.", "The gap in r²SCAN+rVV10 is typically 20 to 30% too narrow, by our tests."], "structure": {"cell": {"a": 8.086, "b": 6.3, "c": 8.483}, "sites": [["Cs", "4c", 0.1803, 0.25, 0.1147], ["C", "4c", 0.1828, 0.25, 0.5564], ["N", "4c", 0.2968, 0.25, 0.4703], ["Se", "4c", 0.0156, 0.25, 0.6939]], "relaxed_in": "r²SCAN+rVV10", "starting_structure": "a calculated one from the Open Quantum Materials Database"}, "values": {"electron_mass_mₑ": 0.97, "electron_masses_by_direction_mₑ": {"along a": 0.65, "along c": 0.79, "along b": 3.6}, "electron_density_of_states_mass_mₑ": 2.7, "effective_density_of_conduction_states_at_300_K_per_cm3": 1.1e+20, "conduction_bottom_at": "near k = (0, 0.24, 0.49)", "distance_to_the_next_conduction_band_eV": 0.0, "hole_mass_mₑ": 3.1, "hole_masses_by_direction_mₑ": {"along a": 1.2, "along c": 8.6, "along b": "over 50"}, "hole_density_of_states_mass_mₑ": 10, "effective_density_of_valence_states_at_300_K_per_cm3": 8.4e+20, "valence_top_at": "near k = (0, 0.01, 0.36)", "distance_to_the_next_valence_band_eV": 0.0}, "ground_state": {"method": "r²SCAN+rVV10", "program": "dft", "energy_above_hull_meV_per_atom": 125, "magnetic_order": "none"}, "notes_on_the_results": {"notes": ["Two bands meet at the conduction bottom.", "The valence band comes within 0.02 eV of its top at a point near k = (0, 0.24, 0.49) too.", "Holes, whose edge lies at a point near k = (0, 0.01, 0.36): 1.20 mₑ along a, 8.58 along c and 65 along b, with a harmonic mean of 3.10. Their band comes within 0.02 eV of that edge at a point near k = (0, 0.24, 0.49), where the gap counts as direct. Their density-of-states mass, with all bands and valleys, is 10.4 mₑ. At the edge's own wavevector, the next band lies 0.04 eV lower. Among the states within 0.1 eV of the edge, that vertical distance falls to zero."]}, "run_times": {"this_property": ["r²SCAN+rVV10 single point with band energies, 5 runs (16 atoms, 24 k-points): from 8 s (bands at 30 k-points) to 27 s (bands at 320 k-points) on 16 vCPUs (AMD EPYC), summing to 1.7 min.", "r²SCAN+rVV10 single point with band energies (16 atoms, 24 k-points, bands at 2 k-points): 10 s on 4 vCPUs (AMD EPYC).", "BoltzTraP2, band interpolation and Boltzmann transport (16 atoms, 10 bands, 429 irreducible k-points): 6 s on 4 vCPUs (AMD EPYC).", "Together these used 28 vCPU-minutes."]}}